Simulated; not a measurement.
{"formula": "SnGe2O6", "space_group": "C2/c", "property": "lattice thermal conductivity", "of": {"temperature_K": 300}, "method": {"name": "the phonons' Boltzmann equation by relaxation times, with three-phonon and isotope scattering, and wave-like tunnelling between branches, on forces from r²SCAN", "program": "The DFT code and phono3py 4.13, with our own scripts for the force constants", "known_error": "In our tests near 300 K, some in PBEsol, crystals that were too anharmonic for this method or had imaginary modes came out at 0.3 to 4 times the measured value."}, "notes": ["The crystal is taken as perfectly ordered, and any mixing of its elements on one kind of site, as in a solid solution, would usually lower the conductivity, and greatly if their masses differ widely.", "An element's sites are numbered in the order in which the structure lists them.", "Wavevectors q are in the reciprocal axes of the conventional cell.", "The values leave out spin–orbit coupling.", "The remaining notes are on the crystal's structure and ground state.", "The gap in r²SCAN is typically 20 to 30% too narrow, by our tests."], "caution": "Some of these results are doubtful; see the notes after them.", "structure": {"cell": {"a": 9.994, "b": 9.06, "c": 5.605, "beta": 109.53}, "sites": [["Sn", "4e", 0, 0.1014, 0.25], ["Ge", "8f", 0.1979, 0.4127, 0.2429], ["O", "8f", 0.1125, 0.07, 0.6367], ["O", "8f", 0.1306, 0.4908, 0.4617], ["O", "8f", 0.1507, 0.2291, 0.2036]], "relaxed_in": "r²SCAN", "starting_structure": "a calculated one from the Materials Project"}, "values": {"conductivity_W_per_m_K": null}, "ground_state": {"method": "r²SCAN", "program": "dft", "energy_above_hull_meV_per_atom": 78, "magnetic_order": "none"}, "notes_on_the_results": {"notes": ["The conductivity isn't settled, since the fitted force constants give imaginary phonons, among them one of 2i cm⁻¹ at the zone-boundary point q = (1, 0, 0) (in the Brillouin zone of C2/c), with 75% of its kinetic energy on O (58% on O2 and 13% on O3) and 16% on Sn, which may be the fit's error or a real instability.", "With the imaginary modes simply left out, phono3py gives 5.1 W/(m K) at 300 K, as a mean over directions, with principal values from 3.5 to 6.5. That is by relaxation times and tunnelling, and without four-phonon scattering. It may be far off, and counts as no value. In our test in DFT, five real crystals with modes of up to 110i cm⁻¹ came out at 0.3 to 1.9 times their measured conductivities.", "In its harmonic spectrum, by frozen waves, a mode at Γ or on the zone's boundary is too soft, beside the calculation's noise, to be sure of its frequency or that it's real."]}, "run_times": {"this_property": ["Drawing of randomly displaced supercells: 2 s on 4 vCPUs (AMD EPYC).", "r²SCAN single point, 74 runs: from 8 s (72 atoms, 4 k-points) to 25 s (90 atoms, 2×2×2 k-mesh) on 16 vCPUs, summing to 17 min.", "r²SCAN single point, 8 runs: from 23 s to 29 s (both of those: 90 atoms, 2 k-points) on 4 vCPUs (AMD EPYC), summing to 3.5 min.", "r²SCAN DFPT permittivity and Born charges with their ground state (18 atoms, 36 k-points, further k-points of its own for the field's response): 2.3 min on 4 vCPUs (AMD EPYC 7R43).", "phono3py, harmonic phonons, after a fit of force constants to given forces (18 atoms, 350 q-points): 89 s on 16 vCPUs (AMD EPYC).", "phono3py, phonon Boltzmann transport by relaxation times with three-phonon scattering, after a fit of force constants to given forces (18 atoms, 350 q-points): 3.7 min on 16 vCPUs (Intel Xeon).", "Together these used 6.3 vCPU-hours."]}}